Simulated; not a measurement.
{"film": "amorphous In–Al–Zn oxide (In:Al:Zn = 3:1:2)", "defect": "one H in an oxygen vacancy", "series": "Single H atoms in oxygen vacancies in amorphous In–Al–Zn oxide (In:Al:Zn = 3:1:2), from site to site", "method": "Plane-wave PAW DFT in our DFT code, at the one k-point (¼, ¼, ¼) and at the film's own fixed lattice. r²SCAN found the structures, with the middle of a smooth cutoff at 330 eV in the searches and then at 540 eV. HSE06, DD-PBE0 and HISS are single points at those structures, at 510 eV. DD-PBE0 has 1/ε∞ = 0.274 of exact exchange, by the film's calculated ε∞, and HISS is a double range-separated hybrid. An even number of electrons was relaxed without spin, and then tested for a lower magnetic state in r²SCAN, but in the hybrids only at saddles with a narrow gap. \"HSE06, relaxed\" is no single point, but has each structure converged again in HSE06. At each charge DFT relaxed starting structures about the site, and for a full shell that stayed there a learned potential proposed more. The lowest form at the site was taken, which needn't be the lowest in the cell. Where hops were searched, it then settled, step by step, into any lower minimum that it reaches with its electrons kept, either over less than 0.2 eV or, if that minimum is no hop away, by a way no higher than its lowest hop. Values are for the settled form unless they say otherwise. Only forms with the H on metal were searched, and a hydroxyl beside trapped electrons may lie lower, as one did by 1.1 eV in r²SCAN in a cell of amorphous SnO₂. Further electrons count as the defect's if a metal within 4.2 Å of the H has a good share of them, so their trap may be a new bond beside it. Some starts at −1 moved metals, an O or the H by 1 to 3 Å to make room for one, and how fast such a form arises is unknown. The learned potential followed up only the first round of those starts, and only where that gave a new or lower form. A formation energy has the Fermi level at the conduction edge, counts O from ½O₂ and H from ½H₂ at rest, and has Kumagai and Oba's correction for a charge's images. A level (q/q′) is the Fermi level at which those charges tie. Levels are counted from the same method's conduction edge in the perfect cell, with its atoms at rest, so a negative one is in the gap and a positive one in the band. That edge is at Γ, from a 2×2×2 mesh. Electrons that spread over more than a quarter of the atoms are the band's, and give no value. Atoms' shares and charges, lengths and harmonic wavenumbers are r²SCAN's. A free energy adds the ideal gas and three modes for each atom that comes or goes, and no other change in the film's vibrations or edges. To see whether the glass itself had relaxed, each full shell's form was undone, with any missing O put back in the best of up to 25 holes. A form one hop away wasn't, and may include such a gain. It's the end of one of the lowest few hops, and others may end lower. A metal counts as bonded to O and to H within 2.65 and 2.45 Å for In, 2.35 and 2.2 Å for Al and 2.5 and 2.25 Å for Zn. A bond to O is broken or made if it passes that by 0.15 Å on both sides. Coordinates are in Å from the O, the vacant site, the H or the middle of two H.", "film's_making": "The film is modelled by 6 cubic and periodic cells of 154 atoms, with no surface and no hydrogen of their own. They're fully oxidised (In at +3, Al at +3, Zn at +2), so no cation dopes them, and they have no carriers. A learned potential cooled each from a melt, at 30 K/ps from 1,900 to 700 K, at no pressure. Its cations began mixed at random, and cells so small can't show whether they would separate. r²SCAN relaxed the cells to zero pressure, though a cube keeps a shear stress, mostly of 1 to 2 GPa, and aged them: it put a vacancy (neutral, and +2) or a proton at each O, or a hydride beside each metal atom, relaxed, undid that and relaxed again, and kept forms that were over 0.04 eV lower with no O–O or metal–metal bond. A wider search can still find lower ones. A sputtered or ALD film isn't made so, and its structure may differ.", "known_errors": "A random sample of defects was repeated, across some tens of amorphous oxides of In or Sn with various other cations. At the same structures, 34 r²SCAN levels differed in VASP by 0.03 eV, and 70 formation energies by 0.05 (root mean squares; 2 and 4% of the gap). From each method's conduction edge, 136 levels lay on average 0.53 eV higher in r²SCAN than in the RPA with G₀W₀'s edge, and 0.38 higher in HSE06 (20 and 14% of G₀W₀'s gap). DD-PBE0's and HISS's differed from the RPA's by 2 and 4% of it (root mean squares), though their gaps are 19 and 23% wider. None of those was a one-electron level, or that of a hydroxyl's own search. The following tests are of the same methods in amorphous In–Ga–Zn oxides, and not in this film. At 34 sites r²SCAN's search was repeated with twice the effort and another seed. Of their 60 forms, 49 kept their energy within 0.05 eV. Seven came out lower, by up to 0.4 eV (about 30% of r²SCAN's gap), and four higher, by up to 0.75. Forms in five compositions were relaxed again in cells eight times as large, in r²SCAN at the lower cutoff and with no new search. Some bare vacancies then gave their electrons to the band, and fell by 0.4 to 1.5 eV (30% of r²SCAN's gap or more), so the small cell can hold forms that a film wouldn't. They were all three neutral ones whose filled level lay within 0.3 eV of the conduction edge, three of 13 from there to 0.7, and seven of nine at +1 within 0.6, but none of 13 deeper forms. With electrons kept at the defect, 39 levels moved by 0.05 eV (root mean square; 4% of that gap), and 81 formation energies by 0.06, but 20 others, in which more than five atoms move over 0.5 Å, by 0.18 (15%). Those tests were made before starts that rearrange the film were added at −1. With about twice the starts, that form's energy then stayed within 0.05 eV at 11 of 16 sites, fell at two, by up to 0.7 eV (about half of r²SCAN's gap), and rose at three, by up to 0.5. In cells eight times as large, 20 forms with two electrons trapped beside one H were relaxed again too. Five of the nine whose filled level lay over r²SCAN's conduction edge or within 0.3 eV of it gave them to the band, but none of 11 deeper ones. With their electrons kept, their levels moved by 0.05 eV (root mean square; 3% of r²SCAN's gap).", "lab_check": "Nothing that this method gives for defects in this film has been checked against measurements. Against six measured amorphous oxides with Sn or Mg, HSE06's gaps were on average 31% too narrow, and HISS's and DD-PBE0's 12 and 15% off (root mean squares). What follows is of the same method in oxides of In, Ga and Zn alone. We found no measured thermodynamic level or formation energy of this defect in an amorphous film, so those and their trends with composition are unchecked. In crystalline ZnO, r²SCAN makes H on an O site a shallow donor, as is observed. Five of hydrogen's harmonic wavenumbers in crystalline ZnO and In₂O₃ were 5.3% from measured ones in r²SCAN (root mean square, with the stretches' anharmonicity taken out), which just misses our bar of 5%. This defect's two were 8% low and 5% high. HSE06's gap of amorphous InGaZnO₄ is 21% under measured ones, and DD-PBE0's and HISS's are 8 to 9% over.", "cell": {"atoms": "In33 Al11 Zn22 O88", "side_Å": 12.48, "film's_density_g/cm³": 5.88}, "site": "cell 1, site 124 (In3Zn), an O that was chosen at random, apart from its cell's others", "that_O_in_the_perfect_film": {"its_metals_(and_how_many_O_each_has)": "Zn at 1.97 Å (4 O), In at 2.18 Å (6 O), In at 2.25 Å (6 O), In at 2.25 Å (6 O)", "Bader_charge_e": -1.31, "electron's_potential_energy_over_the_mean_at_O_eV": 0.26, "atoms_within_3.5_Å_xyz": "O 0.00 0.00 0.00; Zn 1.22 -1.09 -1.09; In -1.08 0.37 1.85; In -1.48 0.95 -1.39; In 1.37 1.78 0.22; O 1.96 0.85 -1.60; O -2.60 0.62 0.36; O -0.49 2.81 -0.67; O 0.17 2.22 1.96; O 0.15 -2.41 -2.06; O 2.63 0.93 1.69; O -0.08 -0.84 3.15; O 3.18 -1.12 -0.62; O -2.75 -0.80 -1.88"}, "cell's_gap_eV": {"r²SCAN": 1.4, "HSE06": 2.49, "DD-PBE0": 3.41, "HISS": 3.39, "HSE06, relaxed": 2.54}, "calculated_static_permittivity_in_the_correction": 13.8, "charges": [{"charge": "+1", "starting_structures": "28", "hydrogen_is": "H on metal", "hydrogen": [{"nearest_O_Å": 2.712, "its_metals": "Zn at 1.72 Å (3 O), In at 2.25 Å (5 O)", "Bader_charge_e": -0.5}], "from_the_chosen_site_Å": 0.58, "film's_change": {"furthest_move": "O by 0.32 Å", "bonds_broken": "1 In–O", "bonds_made": "1 In–O"}, "atoms_within_3.5_Å_xyz": "H 0.00 0.00 0.00; Zn 0.93 -0.72 -1.26; In -1.30 0.78 1.66; In 1.26 2.25 -0.06; O 1.59 1.19 -1.85; O -2.58 0.98 0.04; O -0.36 -0.46 2.92; In -1.91 1.43 -1.87; O -0.05 2.57 1.62; O -0.13 -1.96 -2.32; O 2.39 1.31 1.41; In 2.79 -0.71 1.24; O 2.91 -0.73 -0.91; O -0.61 3.05 -0.97; O 1.83 -2.58 0.82", "H's_wavenumbers_cm⁻¹": [1258, 657, 595], "formation_energy_eV": {"r²SCAN": 3.06, "HSE06": 3.01, "DD-PBE0": 3.42, "HISS": 3.59, "HSE06, relaxed": 3.04}, "of_which_the_images'_correction_in_r²SCAN_eV": 0.12, "to_add_for_a_free_energy_eV": {"for its O, against 0.2 bar of O₂": {"100 °C": -0.38}, "for its H, against 0.05 bar of H₂": {"100 °C": 0.27, "250 °C": 0.39}, "note": "Those two gases can't be in equilibrium together. In H₂, water sets a far lower potential for O, which wasn't calculated."}}, {"charge": "0", "starting_structures": "4, of which 3 gave electrons to the conduction band", "hydrogen_is": "H on metal", "hydrogen": [{"nearest_O_Å": 2.714, "its_metals": "Zn at 1.75 Å (4 O), In at 1.92 Å (5 O)", "Bader_charge_e": -0.48}], "trapped_electrons": {"of_the_highest_filled_level": "In with 4 O has 32% (and gains 0.54 e)"}, "from_the_chosen_site_Å": 1.02, "film's_change": {"furthest_move": "In by 2.32 Å", "move_over_0.5_Å": "2 In and 8 O", "bonds_broken": "3 In–O and 3 Zn–O", "bonds_made": "4 In–O, 2 Al–O and 2 Zn–O"}, "trapped_electrons'_Kohn–Sham_level_eV": {"r²SCAN": -0.16, "HSE06": -0.66, "DD-PBE0": -1.48, "HISS": -1.18, "HSE06, relaxed": -0.66}, "formation_energy_eV": {"r²SCAN": 6.04, "HSE06": 6.05, "DD-PBE0": 6.15, "HISS": 6.69, "HSE06, relaxed": 6.05}}, {"charge": "−1", "starting_structures": "74, of which 58 gave electrons to the conduction band, 2 went to another place or bonding and 2 trapped their charge elsewhere in the film", "hydrogen_is": "H on metal", "hydrogen": [{"nearest_O_Å": 2.323, "its_metals": "In at 1.80 Å (5 O), Zn at 1.81 Å (4 O)", "Bader_charge_e": -0.46}], "trapped_electrons": {"of_the_highest_filled_level": "In with 3 O has 33% (and gains 1.03 e)"}, "from_the_chosen_site_Å": 1.93, "film's_change": {"furthest_move": "In by 0.96 Å", "move_over_0.5_Å": "1 In, 1 Zn and 2 O", "bonds_broken": "4 In–O and 1 Zn–O", "bonds_made": "1 In–O and 2 Zn–O"}, "atoms_within_3.5_Å_xyz": "H 0.00 0.00 0.00; In -1.21 1.31 0.25; Zn 1.65 -0.70 0.28; O 0.48 -2.27 -0.08; O 0.02 2.25 -1.36; O 2.32 1.29 0.33; In -1.54 -2.15 -0.63; O -2.71 -0.50 -0.05; O -1.78 0.76 2.24; O 2.43 -0.43 -1.75; In 1.98 1.60 -1.78; O 0.00 3.04 1.25; In 0.05 0.30 3.32", "H's_wavenumbers_cm⁻¹": [1677, 798, 517], "trapped_electrons'_Kohn–Sham_level_eV": {"r²SCAN": -0.23, "HSE06": -0.74, "DD-PBE0": -1.56, "HISS": -1.2, "HSE06, relaxed": -0.92}, "formation_energy_eV": {"r²SCAN": 5.1, "HSE06": 4.69, "DD-PBE0": 4.34, "HISS": 4.72, "HSE06, relaxed": 4.63}, "of_which_the_images'_correction_in_r²SCAN_eV": 0.06, "to_add_for_a_free_energy_eV": {"for its O, against 0.2 bar of O₂": {"100 °C": -0.38}, "for its H, against 0.05 bar of H₂": {"100 °C": 0.3}, "note": "Those two gases can't be in equilibrium together. In H₂, water sets a far lower potential for O, which wasn't calculated."}}], "level_(+1/−1)_from_the_conduction_edge_eV": {"r²SCAN": 1.02, "HSE06": 0.84, "DD-PBE0": 0.46, "HISS": 0.57, "HSE06, relaxed": 0.8}, "stable_charge_at_the_conduction_edge,_before_any_hop": {"r²SCAN": "+1", "HSE06": "+1", "DD-PBE0": "+1", "HISS": "+1", "HSE06, relaxed": "+1"}, "those_methods_agree_on_it": true, "formation_energy_of_this_site's_vacancy_with_no_H,_before_any_settling_elsewhere,_by_charge_eV": {"+2": {"r²SCAN": 3.05, "HSE06": 3.15, "DD-PBE0": 3.97, "HISS": 4.19, "HSE06, relaxed": 3.2}, "0": {"r²SCAN": 4.08, "HSE06": 3.78, "DD-PBE0": 3.83, "HISS": 4.22, "HSE06, relaxed": 3.78}}, "energy_of_filling_it_from_H₂,_for_each_H,_with_electrons_at_the_conduction_edge_eV": {"from charge 0 to +1": {"r²SCAN": -1.02, "HSE06": -0.77, "DD-PBE0": -0.41, "HISS": -0.63, "HSE06, relaxed": -0.74}, "from charge +2 to +1": {"r²SCAN": 0.01, "HSE06": -0.14, "DD-PBE0": -0.55, "HISS": -0.6, "HSE06, relaxed": -0.17}}, "notes": ["At charge 0, in r²SCAN, the highest filled level lies over the conduction edge or within 0.6 eV of it, so in a larger cell the band may take its electrons.", "At charge 0, the form given is a separate and much higher structure, and not the lowest charge's form with one electron fewer, so no level is taken from it.", "At charge −1, in r²SCAN, the highest filled level lies over the conduction edge or within 0.3 eV of it, so in a larger cell the band may take its electrons.", "At charge −1, a start in which the vacancy or its H went to another place or bonding lay 0.8 eV lower in the search."], "note_on_the_runs": "A run of rough relaxations has up to four, with the time of all and the steps of the longest.", "run_times": ["rough r²SCAN relaxations of a search, in our DFT code, 41 runs (154 atoms): 83 to 1,326 s each on 4 vCPUs (AMD EPYC, Intel Xeon).", "relaxations with a learned potential, and not DFT, 2 runs (154 atoms): 7 to 8 s each on one shared H100.", "r²SCAN relaxation and single point, in our DFT code, 4 runs (154 atoms): 190 to 516 s each on 8 vCPUs (AMD EPYC, Intel Xeon).", "single points in HSE06, DD-PBE0, HISS, with the search for lower states, in our DFT code, 4 runs (154 atoms): 35 to 134 s each on one H100.", "HSE06 relaxation and single point, in our DFT code, 4 runs (154 atoms): 23 to 76 s each on one H100.", "r²SCAN force constants by finite differences, in our DFT code, 3 runs (154 atoms): 162 to 311 s each on 8 vCPUs (AMD EPYC, Intel Xeon).", "the molecule O₂ in each method, in our DFT code (2 atoms): 195 s on 8 vCPUs (AMD EPYC).", "the molecule H₂ in each method, in our DFT code (2 atoms): 158 s on 8 vCPUs (AMD EPYC).", "single points in r²SCAN, HSE06, DD-PBE0, HISS, with the search for lower states, in our DFT code (154 atoms): 97 s on one H100.", "single points in HSE06, with the search for lower states, in our DFT code (154 atoms): 32 s on one H100."]}